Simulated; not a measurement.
{"material": "ZrO2 with Sc on 6.25% of the cation sites and compensating vacancies on 1.56% of the O sites, as a (001) film at +1% biaxial strain", "series": ["Fluorite oxides with 2 Sc on cation sites and 1 anion vacancy, in a cell of 32 formula units, as a (001) film at +1% strain: the host changes", "ZrO2 with 2 X on cation sites and 1 anion vacancy, in a cell of 32 formula units, as a (001) film at +1% strain: the element X changes", "ZrO2 with 2 Sc on cation sites and 1 anion vacancy, in a cell of 32 formula units, as a (001) film: the strain changes"], "method": "Plane-wave PAW DFT in our DFT code, with static nuclei, in a neutral periodic cell of 32 formula units, Zr30Sc2O63. Structures were searched with the learned potential PET-MAD, which also proposed the steps, and relaxed on r²SCAN+rVV10's forces at the k-point (¼, ¼, ¼). Values in r²SCAN, PBEsol and LDA are each relaxed again in that functional, on its own lattice, and HSE06's are single points on the r²SCAN+rVV10 structures. Energies, gaps and charges are taken on four k-points that include Γ, after a search for lower electronic states, which also tries spin in the main method, and in the others if the gap is narrow. A gap is between the last filled and the first empty level there, a defect's included. The smooth cutoff is centred at 570 eV, or 510 eV in HSE06. The film is a bulk cell with no surfaces, whose plane is held at this strain from the same composition's stress-free polar phase (positive is tensile). It can stretch and shear out of that plane. The polar phase's long axis is a, its polar and spacer layers alternate along b, and its polar axis is c. Space groups are those of the pure oxides. Each phase was tested for a plateau by relaxing its atoms further, towards 0.001 eV/Å, and then its cell if they moved, and any fall of over 0.5 meV per formula unit was kept. The cations are in one fixed quasi-random arrangement. VASP 6.6.1 repeated the r²SCAN+rVV10 points at (¼, ¼, ¼) and 600 eV. Coordinations are Hoppe's effective ones, with their weighted bond lengths. PET-MAD tried each compensating vacancy or guest anion on each site in turn, separately in each stress-free phase. The search for the tetragonal phase leans against forms in which Hf and Zr lose their eighth bond, and of two searches for a sevenfold phase, one that keeps it whole is preferred to one that half collapses. Each rival phase is clamped to the same plane, in the lowest of the orientations that fit it best. The polar phase has the film's named orientation, and is listed again in its own lowest one, which is the fair match for its rivals. Lattices are in the first one's axes. The orientations that are tried follow the pure phase's shape and symmetry, so with dopants or vacancies an untried one can lie lower. The other methods keep the main one's orientations, which needn't be their lowest, as the functionals differ in how far they favour a denser one. A phase that wasn't found may last in an orientation that fits less well. Two cells' levels are lined up by the mean electrostatic potential at their O atoms. There is no vibrational, surface or interface energy.", "known_errors": ["The checks against measurements give mean differences, for r²SCAN+rVV10 unless another method is named. Our marks were set beforehand. A value's is in brackets, and changes between compositions or stresses have to be within 50% of their size, with 80% going the right way.", "The polar phase's lattice constants, against measured ones of HfO2 with Ce, Y or Zr and of ZrO2: 0.6% off on 16 values (mark 1%). This met our marks.", "The HSE06 gap, against a film of Hf0.5Zr0.5O2: 6% too high on 1 value (mark 10%). This met our marks.", "The tetragonal phase's energy over the monoclinic's at 0 K, against the heats of that change in hot HfO2 and ZrO2: 28% too high on 2 values (mark 30%); the change is 98% off. This missed our marks.", "Whether the dopants with which one lab found a high remanent polarisation (Y, La, Sr, Ba, Nd, Sm and Er) favour polar over monoclinic HfO2, at 6.25%, more than those with a low one (Al, Ga, In, Mg, Co and Ni): 42 of 42 pairs go the right way. This met our marks. The order within either group wasn't tested.", "Which way HfO2's phases move with more Y, Sr, Ba, Mg or Ce, against experiment: 5 of 6 go the right way. This met our marks. The wrong one is Mg's.", "Other dopants weren't checked, nor the effects of vacancies or strain.", "VASP's r²SCAN+rVV10 differs by 6% on 23 energies (of 36 meV per formula unit on average).", "In undoped crystals, on 33 energies (of 47 meV per formula unit on average), the differences from the RPA are 6% for r²SCAN+rVV10, 33% for r²SCAN, 13% for PBEsol, 35% for LDA and 50% for HSE06.", "A doped cell's stress-free phases are searched twice, the second time harder. So a lower form may remain.", "Another quasi-random arrangement of the dopants changed 84 energies between phases by 24% on average, and 28 meV per formula unit at most."], "doubts": ["Some of these results are doubtful; see the notes after them."], "energy_over_the_polar_phase_meV_per_formula_unit": {"monoclinic (P2₁/c)": {"r²SCAN+rVV10": -34.1, "r²SCAN": -46.1, "PBEsol": -51.0, "LDA": -40.7, "HSE06": -57.0, "r²SCAN+rVV10 in VASP": -34.7, "methods_agree_on_the_sign": "yes"}, "antipolar orthorhombic (Pbca)": {"r²SCAN+rVV10": -13.8, "r²SCAN": -9.2, "PBEsol": -11.6, "LDA": -14.2, "HSE06": -6.6, "r²SCAN+rVV10 in VASP": -13.5, "methods_agree_on_the_sign": "yes"}, "tetragonal (P4₂/nmc)": {"r²SCAN+rVV10": 24.2, "PBEsol": 26.5, "LDA": 18.2, "HSE06": 30.4, "r²SCAN+rVV10 in VASP": 23.8, "methods_agree_on_the_sign": "yes among these, but there is no value in r²SCAN"}, "best-oriented polar": {"r²SCAN+rVV10": -5.3, "r²SCAN": -5.3, "PBEsol": -5.0, "LDA": -4.8, "HSE06": -5.8, "r²SCAN+rVV10 in VASP": -5.1, "methods_agree_on_the_sign": "yes"}}, "lowest_of_these": {"r²SCAN+rVV10": "monoclinic", "r²SCAN": "monoclinic", "PBEsol": "monoclinic", "LDA": "monoclinic", "HSE06": "monoclinic", "r²SCAN+rVV10 in VASP": "monoclinic"}, "changes": {"from": "ZrO2 with Sc on 6.25% of the cation sites and compensating vacancies on 1.56% of the O sites, as a (001) film at 0% biaxial strain", "the monoclinic (P2₁/c) phase's energy over that of the polar phase in the film's named orientation, in meV per formula unit": {"r²SCAN+rVV10": -4.3, "r²SCAN": -3.2, "PBEsol": -5.0, "LDA": -6.4, "HSE06": -3.8, "methods_agree_on_the_sign": "yes"}, "the antipolar orthorhombic (Pbca) phase's energy over that of the polar phase in the film's named orientation, in meV per formula unit": {"r²SCAN+rVV10": -4.9, "r²SCAN": -4.1, "PBEsol": -4.8, "LDA": -5.2, "HSE06": -3.8, "methods_agree_on_the_sign": "yes"}, "the tetragonal (P4₂/nmc) phase's energy over that of the polar phase in the film's named orientation, in meV per formula unit": {"r²SCAN+rVV10": 6.3, "PBEsol": 7.2, "LDA": 12.0, "HSE06": 5.7, "methods_agree_on_the_sign": "yes among these, but there is no value in r²SCAN"}, "the best-oriented polar phase's energy over that of the polar phase in the film's named orientation, in meV per formula unit": {"r²SCAN+rVV10": -5.3, "r²SCAN": -5.3, "PBEsol": -5.0, "LDA": -4.8, "HSE06": -5.8, "methods_agree_on_the_sign": "yes"}, "the polar phase's gap, in eV": {"r²SCAN+rVV10": -0.01, "r²SCAN": 0.0, "PBEsol": 0.01, "LDA": -0.01, "HSE06": 0.0, "methods_agree_on_the_sign": "too close to tell"}, "the polar phase's last filled and first empty levels, in eV": {"HSE06": [-0.02, -0.02]}}, "phases": {"polar orthorhombic (Pca2₁)": {"search": "PET-MAD relaxed 17 starts, of which 17 kept this phase, and r²SCAN+rVV10 refined 1.", "r²SCAN+rVV10": {"a_b_c_A": [5.313, 5.111, 5.063], "angles_deg": [89.8, 89.8, 90.0], "volume_per_cation_site_A3": 34.37, "by_element": {"Sc": {"coordination": 6.1, "bond_A": 2.145, "bader_charge_e": 2.12}, "Zr": {"coordination": 6.6, "bond_A": 2.149, "bader_charge_e": 2.69}, "O": {"coordination": 3.4, "bond_A": 2.148, "bader_charge_e": -1.35}}, "mean_anion_shifts_from_fluorite_A": {"tetragonal_along_a": 0.355, "polar_along_c": 0.262, "antipolar_along_c": 0.259}, "mean_stress_in_the_plane_GPa": 4.2, "rms_shift_from_the_pure_phase_A": 0.08}, "r²SCAN": {"a_b_c_A": [5.329, 5.121, 5.078], "angles_deg": [89.9, 89.8, 90.0]}, "PBEsol": {"a_b_c_A": [5.299, 5.1, 5.049], "angles_deg": [89.8, 89.8, 90.0]}, "LDA": {"a_b_c_A": [5.253, 5.065, 5.007], "angles_deg": [89.8, 89.8, 90.0]}, "gap_eV": {"r²SCAN+rVV10": 3.78, "r²SCAN": 3.86, "PBEsol": 3.41, "LDA": 3.36, "HSE06": 4.92}, "lowest_sites_found": [{"what": "anion vacancy", "bonded_sites": ["Sc", "Zr", "Zr"], "nearest_dopant_A": 2.0}]}, "monoclinic (P2₁/c)": {"search": "PET-MAD relaxed 22 starts, of which 22 kept this phase, and r²SCAN+rVV10 refined 4.", "r²SCAN+rVV10": {"a_b_c_A": [5.313, 5.111, 5.246], "angles_deg": [99.0, 90.0, 90.0], "volume_per_cation_site_A3": 35.17, "by_element": {"Sc": {"coordination": 6.2, "bond_A": 2.137, "bader_charge_e": 2.12}, "Zr": {"coordination": 6.7, "bond_A": 2.146, "bader_charge_e": 2.68}, "O": {"coordination": 3.4, "bond_A": 2.146, "bader_charge_e": -1.34}}, "mean_stress_in_the_plane_GPa": 3.1}, "r²SCAN": {"a_b_c_A": [5.329, 5.121, 5.274], "angles_deg": [99.2, 90.0, 90.0]}, "PBEsol": {"a_b_c_A": [5.299, 5.1, 5.249], "angles_deg": [99.4, 90.0, 90.0]}, "LDA": {"a_b_c_A": [5.253, 5.065, 5.201], "angles_deg": [99.3, 90.0, 90.0]}, "gap_eV": {"r²SCAN+rVV10": 3.88, "r²SCAN": 3.93, "PBEsol": 3.47, "LDA": 3.43, "HSE06": 4.99}, "last_filled_and_first_empty_levels'_shifts_from_the_polar_phase_eV": {"HSE06": [-0.07, 0.0]}, "lowest_sites_found": [{"what": "anion vacancy", "bonded_sites": ["Sc", "Zr", "Zr"], "nearest_dopant_A": 2.1}]}, "antipolar orthorhombic (Pbca)": {"search": "PET-MAD relaxed 18 starts, of which 18 kept this phase, and r²SCAN+rVV10 refined 2.", "r²SCAN+rVV10": {"a_b_c_A": [5.313, 5.111, 4.999], "angles_deg": [89.8, 90.4, 90.0], "volume_per_cation_site_A3": 33.94, "by_element": {"Sc": {"coordination": 6.3, "bond_A": 2.151, "bader_charge_e": 2.12}, "Zr": {"coordination": 6.7, "bond_A": 2.151, "bader_charge_e": 2.69}, "O": {"coordination": 3.4, "bond_A": 2.149, "bader_charge_e": -1.35}}, "mean_stress_in_the_plane_GPa": 2.9}, "r²SCAN": {"a_b_c_A": [5.329, 5.121, 5.012], "angles_deg": [89.8, 90.4, 90.0]}, "PBEsol": {"a_b_c_A": [5.299, 5.1, 4.989], "angles_deg": [89.8, 90.4, 90.0]}, "LDA": {"a_b_c_A": [5.253, 5.065, 4.953], "angles_deg": [89.9, 90.4, 90.0]}, "gap_eV": {"r²SCAN+rVV10": 3.86, "r²SCAN": 3.93, "PBEsol": 3.48, "LDA": 3.45, "HSE06": 5.0}, "last_filled_and_first_empty_levels'_shifts_from_the_polar_phase_eV": {"HSE06": [-0.11, -0.02]}, "lowest_sites_found": [{"what": "anion vacancy", "bonded_sites": ["Sc", "Zr", "Zr"], "nearest_dopant_A": 2.0}]}, "tetragonal (P4₂/nmc)": {"search": "PET-MAD relaxed 17 starts, of which 17 kept this phase, and r²SCAN+rVV10 refined 4.", "r²SCAN+rVV10": {"a_b_c_A": [5.313, 5.111, 5.052], "angles_deg": [89.8, 90.0, 90.0], "volume_per_cation_site_A3": 34.29, "by_element": {"Sc": {"coordination": 5.6, "bond_A": 2.128, "bader_charge_e": 2.12}, "Zr": {"coordination": 6.2, "bond_A": 2.147, "bader_charge_e": 2.69}, "O": {"coordination": 3.1, "bond_A": 2.146, "bader_charge_e": -1.35}}, "mean_stress_in_the_plane_GPa": 5.4, "rms_shift_from_the_pure_phase_A": 0.1, "share_of_Hf_and_Zr_with_eight_bonds_of_those_that_vacancies_allow": 1}, "PBEsol": {"a_b_c_A": [5.299, 5.1, 5.038], "angles_deg": [89.9, 90.0, 90.0]}, "LDA": {"a_b_c_A": [5.253, 5.065, 4.993], "angles_deg": [89.9, 89.9, 90.0]}, "gap_eV": {"r²SCAN+rVV10": 4.29, "PBEsol": 3.87, "LDA": 3.87, "HSE06": 5.42}, "last_filled_and_first_empty_levels'_shifts_from_the_polar_phase_eV": {"HSE06": [-0.13, 0.37]}, "lowest_sites_found": [{"what": "anion vacancy", "bonded_sites": ["Sc", "Zr", "Zr", "Zr"], "nearest_dopant_A": 2.1}]}, "best-oriented polar": {"search": "PET-MAD relaxed 18 starts, of which 18 kept this phase, and r²SCAN+rVV10 refined 2.", "r²SCAN+rVV10": {"a_b_c_A": [5.313, 5.111, 5.036], "angles_deg": [89.8, 90.3, 90.0], "volume_per_cation_site_A3": 34.18, "by_element": {"Sc": {"coordination": 6.2, "bond_A": 2.142, "bader_charge_e": 2.12}, "Zr": {"coordination": 6.6, "bond_A": 2.146, "bader_charge_e": 2.69}, "O": {"coordination": 3.4, "bond_A": 2.145, "bader_charge_e": -1.35}}, "mean_stress_in_the_plane_GPa": 2.4}, "r²SCAN": {"a_b_c_A": [5.329, 5.121, 5.049], "angles_deg": [89.8, 90.3, 90.0]}, "PBEsol": {"a_b_c_A": [5.299, 5.1, 5.024], "angles_deg": [89.8, 90.3, 90.0]}, "LDA": {"a_b_c_A": [5.253, 5.065, 4.986], "angles_deg": [89.8, 90.3, 90.0]}, "gap_eV": {"r²SCAN+rVV10": 3.81, "r²SCAN": 3.88, "PBEsol": 3.43, "LDA": 3.39, "HSE06": 4.95}, "last_filled_and_first_empty_levels'_shifts_from_the_polar_phase_eV": {"HSE06": [-0.01, 0.02]}}, "non-polar orthorhombic (Pbcn)": {"not_found": "It wasn't found without stress, so it wasn't tried as a film."}}, "r²SCAN+rVV10_structure_of_the_polar_phase": {"cell_A": [[10.626, 0.0, 0.0], [0.0, 10.221, 0.0], [0.037, 0.027, 10.126]], "fractional_positions": {"Sc": "0.0157 0.0045 0.0031; 0.2227 0.5300 0.2618", "Zr": "0.0157 0.0089 0.4971; 0.9868 0.2430 0.2453; 0.9841 0.2404 0.7500; 0.0180 0.5071 0.0027; 0.0151 0.5068 0.5018; 0.9836 0.7451 0.2476; 0.9843 0.7430 0.7532; 0.2337 0.0108 0.2496; 0.2315 0.0044 0.7470; 0.2567 0.2318 0.9822; 0.2644 0.2437 0.4990; 0.2350 0.5076 0.7487; 0.2632 0.7426 0.9991; 0.2649 0.7441 0.5020; 0.5144 0.0071 0.0037; 0.5155 0.0039 0.5032; 0.5022 0.2355 0.2593; 0.4865 0.2414 0.7503; 0.5121 0.5082 0.9980; 0.5125 0.5095 0.4972; 0.4825 0.7405 0.2483; 0.4855 0.7411 0.7505; 0.7408 0.0057 0.2500; 0.7357 0.0082 0.7525; 0.7673 0.2413 0.9994; 0.7684 0.2424 0.5007; 0.7339 0.5101 0.2489; 0.7346 0.5080 0.7496; 0.7666 0.7414 0.9973; 0.7662 0.7421 0.5009", "O": "0.1403 0.1462 0.1235; 0.1158 0.1459 0.3732; 0.1354 0.1418 0.6227; 0.1154 0.1415 0.8708; 0.0851 0.4042 0.1750; 0.1815 0.4103 0.4307; 0.0673 0.4076 0.6790; 0.1836 0.4065 0.9267; 0.1296 0.6520 0.1261; 0.1114 0.6474 0.3780; 0.1371 0.6421 0.6266; 0.1139 0.6388 0.8759; 0.0673 0.9130 0.1854; 0.1855 0.9123 0.4293; 0.0673 0.9064 0.6742; 0.1815 0.9051 0.9240; 0.3852 0.1390 0.1252; 0.3682 0.1083 0.3742; 0.3875 0.1093 0.6245; 0.3638 0.1011 0.8734; 0.4250 0.3478 0.4129; 0.3180 0.3406 0.6772; 0.4259 0.3423 0.9295; 0.3809 0.6038 0.1263; 0.3629 0.6140 0.3769; 0.3863 0.6068 0.6257; 0.3635 0.6087 0.8745; 0.3205 0.8492 0.1734; 0.4338 0.8421 0.4284; 0.3195 0.8413 0.6781; 0.4345 0.8407 0.9301; 0.6414 0.1409 0.1288; 0.6199 0.1387 0.3804; 0.6378 0.1428 0.6285; 0.6109 0.1420 0.8793; 0.5580 0.4057 0.1749; 0.6769 0.4025 0.4218; 0.5665 0.4065 0.6737; 0.6795 0.4063 0.9257; 0.6328 0.6420 0.1245; 0.6124 0.6414 0.3742; 0.6354 0.6409 0.6239; 0.6145 0.6422 0.8742; 0.5649 0.9130 0.1829; 0.6844 0.9074 0.4298; 0.5674 0.9078 0.6798; 0.6801 0.9097 0.9317; 0.8877 0.1092 0.1247; 0.8668 0.1084 0.3747; 0.8869 0.1071 0.6243; 0.8608 0.1116 0.8726; 0.8198 0.3454 0.1769; 0.9321 0.3432 0.4256; 0.8186 0.3434 0.6758; 0.9339 0.3421 0.9290; 0.8844 0.6056 0.1254; 0.8616 0.6069 0.3752; 0.8866 0.6088 0.6262; 0.8634 0.6051 0.8753; 0.8154 0.8389 0.1780; 0.9321 0.8427 0.4282; 0.8161 0.8411 0.6804; 0.9302 0.8399 0.9287"}}, "notes_on_the_results": {"doubts": ["In r²SCAN, the tetragonal phase relaxed to a structure nearer to the monoclinic phase. It ended 0.10 Å rms from the pure monoclinic phase, with 0 atoms over 0.7 Å from its sites, and 12% of the way to the tetragonal phase."]}, "run_times": ["one phase's search with PET-MAD, and its r²SCAN+rVV10 relaxations in our DFT code, 10 runs (95 atoms): 505 to 3,113 s each on 4 vCPUs (AMD EPYC).", "tighter r²SCAN+rVV10 relaxations of the phases in our DFT code, 6 runs (95 atoms): 59 to 142 s each on 8 vCPUs (AMD EPYC, Intel Xeon).", "one phase's r²SCAN+rVV10 relaxations in our DFT code as a clamped film, with starts and steps from PET-MAD, 5 runs (95 atoms): 151 to 1,516 s each on 8 vCPUs (AMD EPYC, Intel Xeon).", "r²SCAN+rVV10 single points in our DFT code, with a search for lower electronic states and Bader charges (95 atoms): 4,042 s on 8 vCPUs (Intel Xeon).", "the phases, bands and saddle relaxed again in r²SCAN, in our DFT code, with steps from PET-MAD (95 atoms): 4,770 s on 8 vCPUs (Intel Xeon).", "tighter r²SCAN relaxations of the phases in our DFT code (95 atoms): 359 s on 8 vCPUs (Intel Xeon).", "r²SCAN single points in our DFT code, with a search for lower electronic states (95 atoms): 847 s on 8 vCPUs (Intel Xeon).", "the phases, bands and saddle relaxed again in PBEsol, in our DFT code, with steps from PET-MAD (95 atoms): 2,355 s on 8 vCPUs (Intel Xeon).", "tighter PBEsol relaxations of the phases in our DFT code (95 atoms): 254 s on 8 vCPUs (Intel Xeon).", "PBEsol single points in our DFT code, with a search for lower electronic states (95 atoms): 230 s on 8 vCPUs (Intel Xeon).", "the phases, bands and saddle relaxed again in LDA, in our DFT code, with steps from PET-MAD (95 atoms): 4,097 s on 8 vCPUs (Intel Xeon).", "tighter LDA relaxations of the phases in our DFT code (95 atoms): 199 s on 8 vCPUs (Intel Xeon).", "LDA single points in our DFT code, with a search for lower electronic states (95 atoms): 216 s on 8 vCPUs (Intel Xeon).", "HSE06 single points in our DFT code, with a search for lower electronic states (95 atoms): 57 s on one H100."]}